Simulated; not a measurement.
{"formula": "C10H14Cu2N4O8", "space_group": "P-1", "property": "orbital make-up of the electronic states", "method": {"name": "r²SCAN+rVV10, with Löwdin's projections of the states", "program": "our DFT code", "known_error": "In our tests on 61 crystals, our DFT code and VASP agreed within 0.05 eV on a centre and 1 point on a share nine times in ten, but another choice of orbitals often changes a share by 10 to 60% of itself, and typically moves a centre by 0.1 eV, or by 0.3 for an early metal's d and 0.7 for a metal's p."}, "notes": ["Our DFT code projects the states on free atoms' orbitals, made orthogonal by Löwdin's method, and our own script averages over energy, so counts and shares are approximate.", "A shell's centre is the mean energy of the middle 80% of its filled states, over all its element's atoms, and its marks are the means around their 10% and 90% points. Its count includes its share of the bonds, so a formally empty shell has one too.", "Energies are from the valence-band top, and states are counted down to −12 eV. A shell may have gaps between its marks, so its centre is a mean and needn't be a level. Weight in a distant band can pull a mark far out, and the centre too.", "The shares of the highest filled and the lowest empty state are means over any states that are degenerate with them. Those within 0.3 eV can differ, since a flatter band nearby can outweigh that state.", "The rest of the states lies in shells that aren't named, such as most elements' outer s, or in no orbital, as between the atoms. Most metals' empty p shells aren't projected on, so their neighbours' counts and shares take in part of that weight.", "The remaining notes are on the crystal's structure and ground state.", "r²SCAN binds monovalent Cu in oxides too weakly against divalent Cu and the metal, by about 0.1 eV for each Cu atom in our test against measurement. So it makes Cu₂O unstable against CuO and Cu, though the real one is stable.", "Without a U, the gap in r²SCAN+rVV10 of a compound with moments on an open d shell can be several times too narrow.", "r²SCAN+rVV10 can choose the wrong magnetic order, or give one to a crystal that really has none."], "caution": "Some of these results are doubtful; see the notes after them.", "structure": {"cell": {"a": 6.816, "b": 10.315, "c": 10.348, "alpha": 105.72, "beta": 96.19, "gamma": 100.6}, "sites": [["Cu", "1a", 0, 0, 0], ["Cu", "1g", 0, 0.5, 0.5], ["Cu", "2i", 0.0674, 0.3179, 0.1863], ["C", "2i", 0.1509, 0.7264, 0.3828], ["C", "2i", 0.1669, 0.6124, 0.1761], ["C", "2i", 0.2103, 0.2348, 0.9233], ["C", "2i", 0.2188, 0.025, 0.6553], ["C", "2i", 0.2806, 0.2772, 0.8055], ["C", "2i", 0.2802, 0.1785, 0.6814], ["C", "2i", 0.3432, 0.4173, 0.8169], ["C", "2i", 0.3441, 0.2218, 0.5733], ["C", "2i", 0.4016, 0.4598, 0.7078], ["C", "2i", 0.4018, 0.3613, 0.5855], ["O", "2i", 0.0079, 0.6662, 0.6378], ["O", "2i", 0.034, 0.9671, 0.6379], ["O", "2i", 0.102, 0.1332, 0.1694], ["O", "2i", 0.1845, 0.1078, 0.9143], ["O", "2i", 0.1772, 0.3287, 0.0202], ["O", "2i", 0.2498, 0.734, 0.9404], ["O", "2i", 0.3604, 0.9621, 0.6408], ["O", "2i", 0.4895, 0.7903, 0.7702], ["N", "2i", 0.0974, 0.5944, 0.3702], ["N", "2i", 0.1086, 0.5225, 0.2404], ["N", "2i", 0.1953, 0.7412, 0.2628], ["N", "2i", 0.2487, 0.865, 0.2301], ["H", "2i", 0.0397, 0.0998, 0.239], ["H", "2i", 0.0124, 0.7508, 0.6133], ["H", "2i", 0.1662, 0.8117, 0.4737], ["H", "2i", 0.1498, 0.924, 0.2682], ["H", "2i", 0.1892, 0.5911, 0.0715], ["H", "2i", 0.2714, 0.8034, 0.0287], ["H", "2i", 0.351, 0.765, 0.8866], ["H", "2i", 0.3455, 0.494, 0.9124], ["H", "2i", 0.3474, 0.1449, 0.479], ["H", "2i", 0.3926, 0.9161, 0.2818], ["H", "2i", 0.3645, 0.1695, 0.2051], ["H", "2i", 0.4459, 0.5694, 0.7189], ["H", "2i", 0.4476, 0.3912, 0.4986], ["H", "2i", 0.4299, 0.8462, 0.7211]], "relaxed_in": "r²SCAN+rVV10", "starting_structure": "a measured one from the Crystallography Open Database"}, "values": {"filled_shells": {"Cu 3d": {"electrons_per_atom": 9.2, "centre_eV": -2.08, "lower_mark_eV": -4.6, "upper_mark_eV": -0.6}, "C 2p": {"electrons_per_atom": 2.5, "centre_eV": -5.32, "lower_mark_eV": -10.0, "upper_mark_eV": -1.4}, "O 2p": {"electrons_per_atom": 4.9, "centre_eV": -3.88, "lower_mark_eV": -7.7, "upper_mark_eV": -1.1}, "N 2p": {"electrons_per_atom": 3.3, "centre_eV": -5.73, "lower_mark_eV": -10.2, "upper_mark_eV": -2.1}, "H 1s": {"electrons_per_atom": 0.5, "centre_eV": -6.84, "lower_mark_eV": -10.0, "upper_mark_eV": -3.5}}, "shares_within_0.3_eV_of_the_valence_band_top_percent": {"Cu 3d": 49, "O 2p": 38, "N 2p": 4, "C 2p": 3, "the rest": 6}, "shares_within_0.3_eV_of_the_conduction_band_bottom_percent": {"Cu 3d": 61, "O 2p": 23, "N 2p": 5, "C 2p": 2, "the rest": 8}, "shares_of_the_highest_filled_state_percent": {"O 2p": 52, "Cu 3d": 37, "C 2p": 4, "N 2p": 2, "the rest": 5}, "shares_of_the_lowest_empty_state_percent": {"Cu 3d": 63, "O 2p": 23, "C 2p": 3, "N 2p": 2, "H 1s": 1, "the rest": 8}, "other_spins_edge_below_the_valence_band_top_eV": 0.12, "other_spins_edge_above_the_conduction_band_bottom_eV": 0.09, "top_and_bottom_have_opposite_spins": true}, "ground_state": {"method": "r²SCAN+rVV10", "program": "our DFT code", "energy_above_hull_meV_per_atom": 220, "magnetic_order": "ferrimagnetic", "kind_of_order_is_decided_in_this_method": false}, "notes_on_the_results": {"notes": ["What a shell has below the lowest energy that is counted, as in the 2s bands of N, O and F, is left out, so its count can be short. That limit may run through a band here, so the marks and centres of C 2p and N 2p may depend on it.", "The remaining notes are on the crystal's structure and ground state.", "Its volume ends 7% smaller than in the measured structure from which it began. The calculation leaves out thermal and zero-point expansion.", "The magnetic order is undecided, since the lowest states are too close to rank with confidence."]}, "run_times": {"this_property": ["Our DFT code, r²SCAN+rVV10 single point with density of states (76 atoms, 36 k-points, 324-point k-mesh for the density of states, spin-polarised): 11 min on 16 vCPUs (AMD EPYC)."]}}